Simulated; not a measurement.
{"formula": "FeIr2Pt", "space_group": "P2/m", "property": "magnetocrystalline anisotropy and orbital moments", "method": {"name": "r²SCAN with spin–orbit coupling, in the projected form, by second variation, summed by tetrahedra", "program": "dft", "known_error": "On 20 ferromagnetic metals in our tests, given their measured structures and orders, it had the measured easy direction for 16 and the anisotropy constant within a factor of two for 10, but another order can reverse its sign. r²SCAN has no unique form for spins that can tilt. On 60 random magnets with small cells, in the DFT code but with smearing, older PAW data and coarser k-meshes, the spin–orbit part in its multicollinear form, which we trust less, differed from the projected form's by a median of 21%, and had the other sign for 6. In the projected form, second variation came within 10% of self-consistent runs for 56 of the 58 of those that had both."}, "notes": ["In the calculated order, spins are parallel out to 2.72 Å, and opposed in all of the Fe–Fe pairs at 4.67 Å and in half at 4.70 Å. The real crystal's pattern can be another.", "With so heavy an element, second variation can be a third off a self-consistent result.", "The anisotropy is for 0 K, and includes the dipolar energy. We haven't tested the orbital moments against measurements.", "An element's sites are numbered as they come in the structure.", "The remaining notes are on the crystal's structure and ground state.", "r²SCAN puts the magnetic metals Cr, Fe and Co too low in energy beside many of their compounds, so one that has been made can seem unstable, most of all where that element is among its competing phases.", "r²SCAN can give a metal moments that are too large, or that the real one lacks, and can choose the wrong order."], "caution": "The crystal's structure or ground state is in some doubt; see the notes after the results.", "values": {"anisotropy_constant_MJ_per_m3": 1.54, "anisotropy_energy_meV_per_magnetic_atom": 0.54, "easy_axis": "[0.16 0 1]", "hard_axis": "[1 0 0.18]", "direction_is_clear_of_the_k_point_error": true, "orbital_moments_μB": {"spins along [0.16 0 1]": {"Fe": 0.063, "Ir1": 0.006, "Ir2": -0.007, "Pt": 0.033}, "spins along b": {"Fe": 0.09, "Ir1": 0.024, "Ir2": -0.017, "Pt": 0.015}}}, "structure": {"cell": {"a": 4.7, "b": 2.72, "c": 4.666, "beta": 109.2}, "sites": [["Fe", "1a", 0, 0, 0], ["Ir", "1f", 0, 0.5, 0.5], ["Ir", "1g", 0.5, 0, 0.5], ["Pt", "1e", 0.5, 0.5, 0]], "relaxed_in": "r²SCAN", "starting_structure": "a calculated one from the Alexandria database"}, "ground_state": {"method": "r²SCAN", "program": "dft", "energy_above_hull_meV_per_atom": 51, "magnetic_order": "antiferromagnetic"}, "notes_on_the_results": {"notes": ["Spin–orbit coupling is added to the collinear state by second variation. In r²SCAN the spin moments within atomic spheres are Fe ±3.35; Ir1 ±0.05; Ir2 ±0.09 and 0.00; Pt ±0.14 and 0.00 μB.", "The easiest direction is [0.16 0 1]. Spins along b cost 0.54 meV per magnetic atom more, and along [1 0 0.18], the hardest, 0.57. The barrier between the first two is K = 1.54 MJ/m³, to within about 0.12 from the k-points and how they are summed.", "In meV per magnetic atom, the energy along b less that along [0.16 0 1] is made of +0.75 from spin–orbit coupling in second variation with smearing, −0.08 from removing the smearing and −0.12 from the dipolar fields between the atoms (without a sample's shape). Half the change in each element's spin–orbit energy is Fe −0.49, Ir +1.37, Pt +0.00. That splits what two elements cause together equally between them, and would add up to the first part if second order were exact.", "Orbital moments are means over a site's atoms, projected on orthogonalised (Löwdin) atomic orbitals, in second variation, and positive where parallel to the atom's spin.", "The dipolar part is summed over the spin density of the run without spin–orbit coupling. It leaves out each atom's field on itself, taking an atom to be all the points that lie nearest to it.", "In its projected form, r²SCAN sees the spin density only along the direction that is being tested, so a tilt of the spins away from that direction has no exchange field.", "The finest k-mesh has 5,400 points. The directions' energies are summed on it by tetrahedra, which have no smearing but converge more slowly with the k-mesh. The density, the spin and orbital moments and the elements' shares have a Gaussian smearing of 0.1 eV. The PAW data and the cutoff, of 627 eV, are the defaults of the DFT code.", "The remaining notes are on the crystal's structure and ground state.", "In its magnetic order, a distortion shifts atoms by up to 0.02 Å, which is averaged out in the structure that is given."]}, "run_times": {"this_property": ["r²SCAN single point (16 atoms, 200 k-points, spin-polarised): 61 s on 8 vCPUs (Intel Xeon).", "NumPy and SciPy, dipolar sum over the spin density: 10 s on 8 vCPUs (Intel Xeon).", "r²SCAN single point with force-theorem magnetic anisotropy, continued from the converged state, 2 runs (16 atoms, 200 k-points, spin-polarised): 15 min (1,600-point k-mesh for the non-self-consistent bands) and 37 min (5,400-point k-mesh for the non-self-consistent bands) on 8 vCPUs (Intel Xeon).", "Together these used 7.0 vCPU-hours."]}}